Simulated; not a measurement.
{"stack_from_the_bottom_up": "Mo(110) | 4 atomic planes of Ta(110) | Ru(0001)", "subject": "The electrical resistance and the adhesion of a thin crystalline layer between two conductors, as at the floor of a via in a chip's wiring.", "series": ["Mo(110) | 4 atomic planes of Ta(110) | another conductor (what changes is that conductor, and with it the match of the lattices)", "Ru(0001) | 4 atomic planes of Ta(110) | another conductor (what changes is that conductor, and with it the match of the lattices)", "Liners between Mo(110) and Ru(0001) (what changes is the liner, which is one sheet, a film of about 1 nm, or a few such films)"], "method": {"structure": "Plane-wave PAW r²SCAN in our DFT code, at 0 K, with a smooth cutoff centred on 450 eV and no spin–orbit coupling. The slab has 75 atoms and 37 Å², with vacuum beyond it and a dipole correction. Its crystals share one plane lattice, at which each bulk was relaxed along the normal. Each lead's outer planes keep that bulk's spacing, and the upper ones move as one block. The rest was relaxed with 24 k-points in the plane and 0.2 eV of Gaussian smearing, without spin.", "search": "The learned potentials PET-MAD-XS and PET-MAD proposed forms, in 360 relaxations and short anneals. Those varied each crystal's translation and twin, and the number of each lead's atoms at its face (by whole formula units), which come from or go to its bulk. 2 of 2 independent searches ended within 0.01 J/m² of PET-MAD's lowest. r²SCAN relaxed 4 forms, and the lowest that kept both leads' crystals whole is given. The faces, their terminations and orientation, and the repeat were chosen, and not searched. The interfaces were kept sharp, so mixing and reaction weren't tried.", "resistance": "Landauer transmission at zero bias between two semi-infinite perfect crystals, from plane-wave PAW DFT in our DFT code, in r²SCAN, PBEsol and LAK (the meta-GGA of Lebeda, Aschebrock and Kümmel), all on one structure. The junction's potential comes from a slab of 136 atoms, with about 15 Å or more of each crystal, k-points that span 38 Å or more, a Gaussian smearing of 0.1 eV and no search for lower electronic states. Each crystal's potential comes from a bulk run of its own. The plane waves fade out smoothly around 450 eV in r²SCAN, 360 eV in PBEsol and 570 eV in LAK. The conductance per area, G, is averaged over the electrons' energies at 300 K, with the atoms at rest, and is summed over 128 inequivalent k-points in r²SCAN, on a fixed mesh of 18×14. With G₁ and G₂ the perfect crystals' ballistic conductances, the specific resistance is 1/G − (1/G₁ + 1/G₂)/2, a formula that takes the arriving electrons' directions to be randomised. 1 fΩ m² is 10⁻¹⁵ Ω m².", "adhesion": "The work of adhesion parts two materials. A bare lead is left with a perfect, pure face, for which any atoms come from or go to its bulk, and a film stays on its other side. Each half keeps the stack's plane lattice, and was shaken and relaxed by r²SCAN, with no search for reconstructions. The energies are single points with 46 k-points and 0.15 eV of smearing, extrapolated to none, each with a search for lower electronic states, which tries other magnetic orders in r²SCAN only. PBEsol and RPBE use r²SCAN's structures, scaled evenly to their own mean volume of the two leads."}, "checks_and_errors": {"resistance": "This method missed its lab check. On sharp joins of 27 pairs of elemental metals, the main method differed from the resistances measured in cold, mostly sputtered multilayers by a factor of 1.8 on average, with 16 too high, and several off by over threefold. A magnet counted by a quarter of the sum of its two spins' resistances. Without the 4 pairs that mix most in those samples the mean factor was 1.6. Where two pairs' measurements differ by over 75%, it ordered them rightly 83% of the time. Through a layer of h-BN it was many orders of magnitude under the one measurement, whose transferred sheet may not have been in clean contact. We found no usable measurement for a conducting liner, a residue or a compound's join. As a second code, SIESTA with TBtrans repeated 88 of our smaller junctions in PBEsol, on the same structures and by the same formula. Of those, 53 had a liner or residue, and 81 were drawn at random. It gave no result on 2 more. It hadn't finished 2 more. Our DFT code's whole resistance differed from SIESTA's by a median 1.9%, and by at most 17%.", "adhesion": "Works of adhesion missed our lab check, on 12 similar pairs, nearly all with Cu. Clean cells at 0 K differed from the measurements, most of which were made hot, by 99% of their size on average (10 too high).", "our_tests_of_these_stacks": "In 12 stacks, longer leads with refined k-points moved the resistance by under 4%, but by 9% through graphene. In eight, denser k-points moved the work by under 1%. Relaxing 4 Å more of each lead moved the work by up to 3%, and the resistance by up to 4% in six joins and by 5, 9 and 21% through three crystalline films. In 11 such stacks drawn at random, a search of twice the effort from another seed found a form over 0.01 J/m² lower once, by 0.08 J/m². The match matters more: Mo(001) | TiN(001) | Mo(001) had about three times the resistance and twice the adhesion with Mo[100] along TiN[110], atom for atom, as with their cube axes aligned, at 8:9 cells.", "limits": "The film has no vacancies or grain boundaries, and its atoms are at rest, so it lacks a real film's own resistivity, and its resistance needn't rise with its thickness. A real liner is often amorphous, off its formula or oxidised. A small repeat has no widely spaced misfit dislocations, and fixes the crystals' orientation and strain."}, "layers_in_r²SCAN": {"lower Mo": {"crystal": "bcc", "surface_cells": 5, "principal_strains_in_the_plane_percent": [2.5, 2.1], "strain_along_the_normal_percent": -2.0}, "Ta": {"crystal": "bcc", "surface_cells": 5, "principal_strains_in_the_plane_percent": [-2.3, -2.6], "height_from_its_lowest_atom_to_its_highest_A": 7.21, "mean_and_largest_distance_of_an_atom_from_its_crystal's_site_A": [0.02, 0.09], "least_angle_between_its_closest_rows_and_those_of_the_crystal_below_deg": 0}, "upper Ru": {"crystal": "hcp", "surface_cells": 6, "principal_strains_in_the_plane_percent": [-0.8, -2.5], "strain_along_the_normal_percent": 0.9, "least_angle_between_its_closest_rows_and_those_of_the_crystal_below_deg": 19}, "atoms_added_to_the_lower_and_the_upper_lead's_perfect_face": [0, 0]}, "resistance": {"by_method": {"r²SCAN": {"specific_resistance_fOhm_m2": 1.75, "conductance_per_fOhm_m2": 0.4009, "perfect_crystal's_ballistic_conductance_per_fOhm_m2": {"lower Mo": 1.11, "upper Ru": 1.71}, "percent_of_channels_reflected": {"lower Mo": 63.9, "upper Ru": 76.5}, "percent_that_must_reflect_for_want_of_a_channel_at_the_same_wavevector_of_this_cell": {"lower Mo": 5.0, "upper Ru": 38.0}, "change_in_the_resistance_on_every_other_k_point_percent": -0.1}, "PBEsol": {"specific_resistance_fOhm_m2": 1.7, "conductance_per_fOhm_m2": 0.4118, "perfect_crystal's_ballistic_conductance_per_fOhm_m2": {"lower Mo": 1.15, "upper Ru": 1.7}, "percent_of_channels_reflected": {"lower Mo": 64.2, "upper Ru": 75.8}, "percent_that_must_reflect_for_want_of_a_channel_at_the_same_wavevector_of_this_cell": {"lower Mo": 5.0, "upper Ru": 36.0}, "change_in_the_resistance_on_every_other_k_point_percent": 0.7}, "LAK": {"specific_resistance_fOhm_m2": 1.81, "conductance_per_fOhm_m2": 0.3898, "perfect_crystal's_ballistic_conductance_per_fOhm_m2": {"lower Mo": 1.07, "upper Ru": 1.72}, "percent_of_channels_reflected": {"lower Mo": 63.6, "upper Ru": 77.3}, "percent_that_must_reflect_for_want_of_a_channel_at_the_same_wavevector_of_this_cell": {"lower Mo": 4.0, "upper Ru": 40.0}, "change_in_the_resistance_on_every_other_k_point_percent": 2.1}}, "range_across_methods_as_percent_of_their_mean": 6.1, "what_it_adds_to_a_via_of_10_by_10_nm_in_r²SCAN_ohm": 17.5}, "adhesion": {"lower Mo | Ta": {"work_of_adhesion_J_m2": {"r²SCAN": 6.01, "PBEsol": 6.15, "RPBE": 5.25}, "work_functions_of_the_parted_faces_in_r²SCAN_eV": {"lower half": 4.42, "upper half": 4.94}}, "Ta | upper Ru": {"work_of_adhesion_J_m2": {"r²SCAN": 5.13, "PBEsol": 5.24, "RPBE": 4.36}, "work_functions_of_the_parted_faces_in_r²SCAN_eV": {"lower half": 4.95, "upper half": 5.03}}}, "the_last_work_in_two_codes_by_r²SCAN_on_the_relaxation's_k_points_J_m2": {"VASP": 5.15, "our DFT code": 5.13}, "with_copper_for_comparison": {"Cu(111) | 4 atomic planes of Ta(110) | Cu(111)": {"specific_resistance_fOhm_m2": {"r²SCAN": 1.41, "PBEsol": 1.27, "LAK": 1.63}, "work_of_adhesion_J_m2": {"r²SCAN": 3.49, "PBEsol": 3.61, "RPBE": 2.76}}}, "bonds_and_charges_in_r²SCAN": {"lower Mo | Ta": {"spacing_of_the_two_first_layers_A": 2.25, "their_ranges_of_heights_A": [0.0, 0.0], "pairs_of_the_two_materials": {"Mo-Ta": {"shortest_A": 2.77, "within_3.48_A": {"per_nm2": 54.4, "mean_A": 2.99}}}, "atoms_at_the_interface": {"lower Mo": {"Mo": {"atoms": 5, "mean_bader_charge_e": -0.17}}, "Ta": {"Ta": {"atoms": 5, "mean_bader_charge_e": 0.17}}}}, "Ta | upper Ru": {"spacing_of_the_two_first_layers_A": 2.33, "their_ranges_of_heights_A": [0.04, 0.08], "pairs_of_the_two_materials": {"Ta-Ru": {"shortest_A": 2.51, "within_3.48_A": {"per_nm2": 51.7, "mean_A": 2.96}}}, "atoms_at_the_interface": {"Ta": {"Ta": {"atoms": 5, "mean_bader_charge_e": 0.33}}, "upper Ru": {"Ru": {"atoms": 6, "mean_bader_charge_e": -0.31}}}}, "the leads' deeper relaxed planes": {"lower Mo": {"Mo": {"atoms": 10, "mean_bader_charge_e": 0.0}}, "upper Ru": {"Ru": {"atoms": 12, "mean_bader_charge_e": 0.0}}}, "net_bader_charge_e_per_nm2": {"lower Mo": -2.3, "Ta": 7.2, "upper Ru": -4.9}}, "structure": {"about": "The relaxed slab. Its first 10 atoms and its next 12 are perfect crystal, which the lower and the upper lead continue.", "cell_A": [[5.3407, 0.0, 0.0], [-1.4361, 6.8783, 0.0], [0.0, 0.0, 43.0]], "atoms_A": [["Mo", 0.494, 2.751, 8.683], ["Mo", 0.987, 5.503, 8.683], ["Mo", 2.917, 1.376, 8.683], ["Mo", 3.411, 4.127, 8.683], ["Mo", 0.0, 0.0, 8.683], ["Mo", 1.952, 3.439, 6.5], ["Mo", 2.446, 6.191, 6.5], ["Mo", 4.376, 2.064, 6.5], ["Mo", -0.471, 4.815, 6.5], ["Mo", 1.459, 0.688, 6.5], ["Ru", 1.046, 3.191, 33.442], ["Ru", 3.716, 3.191, 33.442], ["Ru", 2.348, 5.484, 33.442], ["Ru", -0.323, 5.484, 33.442], ["Ru", 5.085, 0.898, 33.442], ["Ru", 2.415, 0.898, 33.442], ["Ru", -0.284, 2.43, 35.593], ["Ru", 2.386, 2.43, 35.593], ["Ru", 1.017, 4.723, 35.593], ["Ru", 3.688, 4.723, 35.593], ["Ru", 3.755, 0.138, 35.593], ["Ru", 1.085, 0.138, 35.593], ["Mo", 1.46, 0.687, 15.218], ["Mo", 1.954, 3.438, 15.218], ["Mo", 2.447, 6.191, 15.218], ["Mo", 4.377, 2.063, 15.218], ["Mo", -0.47, 4.814, 15.218], ["Mo", 2.918, 1.377, 13.06], ["Mo", 3.411, 4.128, 13.06], ["Mo", 0.0, 0.001, 13.06], ["Mo", 0.494, 2.752, 13.06], ["Mo", 0.987, 5.503, 13.059], ["Mo", 4.376, 2.064, 10.875], ["Mo", -0.471, 4.815, 10.875], ["Mo", 1.459, 0.688, 10.874], ["Mo", 1.953, 3.439, 10.874], ["Mo", 2.446, 6.191, 10.875], ["Ta", 3.412, 4.128, 17.469], ["Ta", 0.001, 0.001, 17.469], ["Ta", 0.494, 2.752, 17.47], ["Ta", 0.989, 5.505, 17.472], ["Ta", 2.918, 1.377, 17.472], ["Ta", 1.95, 3.442, 19.864], ["Ta", 2.45, 6.19, 19.871], ["Ta", 4.372, 2.068, 19.871], ["Ta", -0.469, 4.816, 19.868], ["Ta", 1.459, 0.687, 19.872], ["Ta", 0.477, 2.749, 22.238], ["Ta", 0.988, 5.495, 22.261], ["Ta", 2.913, 1.378, 22.263], ["Ta", 3.417, 4.136, 22.254], ["Ta", 0.014, 0.004, 22.256], ["Ta", 4.296, 2.035, 24.633], ["Ta", -0.447, 4.824, 24.673], ["Ta", 1.524, 0.729, 24.668], ["Ta", 1.899, 3.449, 24.675], ["Ta", 2.492, 6.137, 24.662], ["Ru", -0.189, 2.471, 26.949], ["Ru", 2.423, 2.388, 26.998], ["Ru", 1.039, 4.775, 26.987], ["Ru", 3.645, 4.67, 26.968], ["Ru", 3.715, 0.221, 26.994], ["Ru", 0.995, 0.079, 27.033], ["Ru", 1.068, 3.198, 29.152], ["Ru", 3.732, 3.179, 29.142], ["Ru", 2.355, 5.491, 29.151], ["Ru", -0.323, 5.466, 29.154], ["Ru", 5.081, 0.904, 29.156], ["Ru", 2.399, 0.888, 29.175], ["Ru", -0.275, 2.434, 31.291], ["Ru", 2.394, 2.428, 31.289], ["Ru", 1.023, 4.721, 31.29], ["Ru", 3.688, 4.721, 31.289], ["Ru", 3.755, 0.137, 31.296], ["Ru", 1.084, 0.132, 31.303]]}, "run_times": ["r²SCAN relaxation of a bulk crystal, in our DFT code, 3 runs (1 to 2 atoms): 4 to 7 s each on 8 vCPUs (AMD EPYC).", "r²SCAN relaxation of the bulk crystals on their common plane lattice, in our DFT code (1 atoms): 83 s on 16 vCPUs (Intel Xeon 6975P-C).", "search for the stack's forms with the learned potentials PET-MAD-XS and PET-MAD, 2 runs (75 atoms): 223 to 290 s each on 16 vCPUs (AMD EPYC, Intel Xeon).", "r²SCAN relaxation of the stack, in our DFT code, 4 runs (75 atoms): 415 to 978 s each on 16 vCPUs (AMD EPYC, Intel Xeon).", "r²SCAN single point, in our DFT code, 5 runs (25 to 75 atoms): 236 to 2,627 s each on 16 vCPUs (AMD EPYC, Intel Xeon).", "r²SCAN relaxation of one of the parted halves, in our DFT code, 4 runs (25 to 50 atoms): 46 to 311 s each on 16 vCPUs (AMD EPYC, Intel Xeon).", "PBEsol relaxation of a bulk crystal, in our DFT code, 2 runs (1 to 2 atoms): 6 to 10 s each on 8 vCPUs (AMD EPYC).", "PBEsol single point, in our DFT code, 5 runs (25 to 75 atoms): 118 to 554 s each on 16 vCPUs (AMD EPYC).", "RPBE relaxation of a bulk crystal, in our DFT code, 2 runs (1 to 2 atoms): 6 to 7 s each on 8 vCPUs (AMD EPYC).", "RPBE single point, in our DFT code, 5 runs (25 to 75 atoms): 144 to 982 s each on 16 vCPUs (AMD EPYC, Intel Xeon).", "r²SCAN transmission in our DFT code (136 atoms): 66 s on one H100.", "PBEsol transmission in our DFT code (136 atoms): 61 s on one H100.", "LAK transmission in our DFT code (136 atoms): 100 s on one H100."]}